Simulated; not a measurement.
{"formula": "Sc6WO12", "space_group": "R-3", "property": "orbital make-up of the electronic states", "method": {"name": "r²SCAN, with Löwdin's projections of the states", "program": "our DFT code", "known_error": "In our tests on 61 crystals, our DFT code and VASP agreed within 0.05 eV on a centre and 1 point on a share nine times in ten, but another choice of orbitals often changes a share by 10 to 60% of itself, and typically moves a centre by 0.1 eV, or by 0.3 for an early metal's d and 0.7 for a metal's p."}, "notes": ["Our DFT code projects the states on free atoms' orbitals, made orthogonal by Löwdin's method, and our own script averages over energy, so counts and shares are approximate.", "A shell's centre is the mean energy of the middle 80% of its filled states, over all its element's atoms, and its marks are the means around their 10% and 90% points. Its count includes its share of the bonds, so a formally empty shell has one too.", "What a shell has below the lowest energy that is counted, as in the 2s bands of N, O and F, is left out, so its count can be short.", "Energies are from the valence-band top, and states are counted down to −12 eV. A shell may have gaps between its marks, so its centre is a mean and needn't be a level. Weight in a distant band can pull a mark far out, and the centre too.", "The shares of the highest filled and the lowest empty state are means over any states that are degenerate with them. Those within 0.3 eV can differ, since a flatter band nearby can outweigh that state.", "The rest of the states lies in shells that aren't named, such as most elements' outer s, or in no orbital, as between the atoms. Most metals' empty p shells aren't projected on, so their neighbours' counts and shares take in part of that weight.", "The d shell of Sc is wide enough to take in part of the neighbours' states, so its weight in the filled states can be too high.", "These states are calculated without spin–orbit coupling, which would split W 5d.", "The remaining notes are on the crystal's structure and ground state.", "In a wide-gap oxide of Ti, V, Nb, Ta, Mo or W, the gap in r²SCAN is typically 0 to 15% below the measured edge of absorption, by our tests."], "structure": {"cell": {"a": 9.242, "c": 8.728}, "sites": [["Sc", "18f", 0.0331, 0.2498, 0.639], ["W", "3a", 0, 0, 0], ["O", "18f", 0.0243, 0.1847, 0.8796], ["O", "18f", 0.0242, 0.2169, 0.3945]], "relaxed_in": "r²SCAN", "starting_structure": "a calculated one from the Materials Cloud three-dimensional crystals database, as copied in the data set Massive Atomic Diversity"}, "values": {"filled_shells": {"Sc 3d": {"electrons_per_atom": 1.2, "centre_eV": -2.38, "lower_mark_eV": -4.0, "upper_mark_eV": -0.9}, "W 5d": {"electrons_per_atom": 3.0, "centre_eV": -4.36, "lower_mark_eV": -4.9, "upper_mark_eV": -2.5}, "O 2p": {"electrons_per_atom": 4.9, "centre_eV": -1.99, "lower_mark_eV": -4.2, "upper_mark_eV": -0.4}}, "shares_within_0.3_eV_of_the_valence_band_top_percent": {"O 2p": 95, "Sc 3d": 3, "the rest": 2}, "shares_within_0.3_eV_of_the_conduction_band_bottom_percent": {"W 5d": 60, "O 2p": 23, "Sc 3d": 12, "the rest": 4}, "shares_of_the_highest_filled_state_percent": {"O 2p": 97, "Sc 3d": 1, "the rest": 1}, "shares_of_the_lowest_empty_state_percent": {"W 5d": 62, "O 2p": 21, "Sc 3d": 12, "the rest": 5}}, "ground_state": {"method": "r²SCAN", "program": "our DFT code", "energy_above_hull_meV_per_atom": 0, "magnetic_order": "none"}, "run_times": {"this_property": ["Our DFT code, r²SCAN single point with density of states (19 atoms, 5×5×5 k-mesh, 10×10×10 k-mesh for the density of states): 39 s on 16 vCPUs (AMD EPYC)."]}}